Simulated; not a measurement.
{"title": "The residual resistivity of CoSi2 (fluorite) with Al on sites of Si, 5.8 for each 100 of all its sites, which is 9% of its Si sites", "composition, at.%": {"Co": 33.3, "Si": 60.9, "Al": 5.8}, "the perfect crystal": "CoSi2 (fluorite), Fm-3m (225)", "series": ["The residual resistivity of CoSi2 (fluorite) with Al on sites of Si", "The residual resistivity of CoSi2 (fluorite) with defects, about 6 for each 100 of all the crystal's sites", "The residual resistivity of silicides with Al on sites of Si, about 6 for each 100 of all the crystal's sites"], "method": "The Kubo–Greenwood formula, summed by our own script on the levels and velocities of plane-wave PAW DFT in VASP 6.6.1, in r²SCAN, PBEsol and LDA, all on structures that PBEsol relaxed at 400 eV on 2×2×2 k-points. Each method has one self-consistent run on each cell, on 8 other inequivalent k-points, at 400 eV, with a Gaussian smearing of 0.1 eV and the PBE PAW datasets Al, Si and Co. These cells have no spin, since PBEsol, begun with parallel moments, had kept none over 0.15 μB by the end of its relaxation, though its iterations can lose weak ones. A periodic cell conducts perfectly by itself, so each one's conductivity, as a mean over directions, was summed with an added scattering rate η of 0.1 to 0.5 eV (a Lorentzian's half width), and fitted to 1/(ρ + aη) + cη. The result is the cells' mean ρ, and the extrapolation is our own. The atoms are at rest, so it leaves out phonons, as well as grain boundaries, surfaces, spin–orbit coupling and localisation beyond the cell.", "structures found by": "Three supercells of different shapes each had 69 Co and 138 Si sites. In each, 12 random Si atoms were replaced by Al. Each cell was shaken and relaxed on the learned potential PET-MAD, and PBEsol then relaxed its atoms and its cell. The disorder is frozen in, and wasn't annealed. We didn't calculate whether the crystal would hold so much, or would hold it in this form, so a real film may instead have other defects, clusters or a second phase.", "our tests": "We compared about 680 of our results with about 3 defects for each 100 sites, in PBEsol, with the dilute limit by another method and program, which they needn't match exactly. In hosts with ample carriers, about 530 defects with no spin gave a median of 0.99 times that limit, with four fifths between 0.78 and 1.22 times, and all between 0.3 and 2.5. Another 70 weak scatterers, whose limit is under 5 µΩ·cm, gave 0.8 to 2.3 times, and 34 that were run with spin 0.2 to 1.9. In semimetals and other hosts with few carriers, 46 gave 0.1 to 3.3 times. That leaves out the cases that we call unresolved and ten whose guests lay in another place, and no larger amount was compared. The functionals share these errors, so their spread is no bound on them.", "lab check": "This method narrowly passed its lab check on crystals. r²SCAN (or PBEsol, for three with moments) was off by a factor of 1.32 on average, where our limit for passing is 1.35, against the measured residual resistivities of 21 crystals with 2 to 26% of vacancies or solutes. It gave 0.6 to 1.3 times the measured value, but 3.5 times for one nitride whose perfect crystal is unstable. It put in the right order all ten pairs that differ only in amount, and whose measured values differ by over 20%. None had interstitials or exchanged atoms, and none was of NiAl, TiN, Ru, Mo, Rh or Ir.", "doubts": ["Some of these results are doubtful; see the notes after them."], "results": {"r²SCAN": {"the residual resistivity, in µΩ·cm": 8.1, "the same from each cell alone, µΩ·cm": [9.1, 9.2, 6.0], "the same from η of 0.2 to 0.6 eV, µΩ·cm": 9.7, "the same for the perfect crystal, which should give zero, µΩ·cm": 0.3, "states at the Fermi level, per eV and atom": 0.38, "the perfect crystal's states there": 0.31}, "PBEsol": {"the residual resistivity, in µΩ·cm": 8.0, "the same from each cell alone, µΩ·cm": [8.7, 9.1, 6.3], "the same from η of 0.2 to 0.6 eV, µΩ·cm": 9.7, "the same for the perfect crystal, which should give zero, µΩ·cm": 0.4, "states at the Fermi level, per eV and atom": 0.4, "the perfect crystal's states there": 0.34}, "LDA": {"the residual resistivity, in µΩ·cm": 8.0, "the same from each cell alone, µΩ·cm": [8.6, 9.1, 6.2], "the same from η of 0.2 to 0.6 eV, µΩ·cm": 9.6, "the same for the perfect crystal, which should give zero, µΩ·cm": 0.4, "states at the Fermi level, per eV and atom": 0.4, "the perfect crystal's states there": 0.34}}, "the methods' range, as % of their mean": 1, "the resistivity over the number of defects for each 100 of all the sites, µΩ·cm": {"r²SCAN": 1.4, "PBEsol": 1.4, "LDA": 1.4}, "each element's rough share of the states at the Fermi level within the atoms' spheres, in r²SCAN, %": {"Co": 78, "Si": 20, "Al": 2}, "the relaxed cells, in PBEsol": {"density, g/cm³": 5.03, "the perfect crystal's density, g/cm³": 5.09, "swelling over the perfect crystal with as many sites, % by volume (unsure by 0.5 points or more)": 1.2, "the largest principal strain of any cell against the perfect crystal, at equal volumes, % (unsure by up to 2 points)": 0.3, "rms move of the atoms from their sites, Å": 0.04, "shortest and typical distance from an atom of the first element to the nearest of the second, Å": {"Al–Al": [2.68, 3.76], "Al–Co": [2.32, 2.36], "Al–Si": [2.62, 2.65], "Co–Co": [3.57, 3.71], "Co–Si": [2.25, 2.29], "Si–Si": [2.6, 2.64]}}, "the first cell": {"vectors, Å": [[5.33, -8.018, 8.027], [-10.656, -8.004, -2.664], [7.99, -7.994, -10.674]], "atoms, Å": [["Al", 1.31, -20.03, -1.33], ["Al", -1.32, -12.0, -9.33], ["Al", -1.29, -9.34, -6.67], ["Al", 1.33, -3.99, -4.0], ["Al", -1.34, -17.34, 1.35], ["Al", -4.0, -6.68, -3.96], ["Al", -1.35, -12.0, 1.33], ["Al", 1.33, -9.33, 1.34], ["Al", -4.0, -4.0, -1.3], ["Al", 1.35, -11.99, 4.01], ["Al", 1.32, -4.01, 1.35], ["Al", 1.34, -6.67, 4.02], ["Si", 1.32, -14.7, -9.3], ["Si", 3.99, -12.0, -6.66], ["Si", 3.99, -12.0, -9.32], ["Si", 6.63, -9.31, -6.64], ["Si", 6.67, -9.31, -9.3], ["Si", -1.33, -14.67, -9.32], ["Si", 1.34, -17.34, -6.65], ["Si", 4.0, -14.66, -3.98], ["Si", 4.0, -14.67, -6.66], ["Si", 6.64, -11.98, -3.98], ["Si", 6.65, -12.0, -6.65], ["Si", -1.33, -17.34, -6.65], ["Si", -1.33, -17.35, -9.3], ["Si", 1.35, -14.69, -6.64], ["Si", 4.0, -17.34, -3.98], ["Si", 6.67, -14.65, -1.34], ["Si", 6.66, -14.67, -3.98], ["Si", 9.32, -12.01, -1.34], ["Si", 9.33, -12.0, -3.99], ["Si", 1.34, -17.34, -3.99], ["Si", 6.67, -17.35, -1.32], ["Si", 3.98, -6.66, -6.67], ["Si", 9.33, -14.67, -1.32], ["Si", 1.34, -20.02, -3.99], ["Si", 3.99, -17.35, -1.32], ["Si", 1.33, -9.33, -6.66], ["Si", -1.34, -14.68, -6.65], ["Si", 1.36, -12.03, -3.98], ["Si", 1.34, -12.01, -6.65], ["Si", 4.0, -9.33, -4.0], ["Si", 3.99, -9.33, -6.66], ["Si", -4.0, -14.67, -6.66], ["Si", -4.0, -14.68, -9.33], ["Si", -1.34, -12.01, -6.66], ["Si", 1.34, -14.68, -4.0], ["Si", 4.0, -12.01, -1.34], ["Si", 4.0, -12.01, -4.0], ["Si", 6.66, -9.34, -1.34], ["Si", 6.66, -9.34, -4.0], ["Si", -1.33, -14.68, -4.0], ["Si", 1.33, -17.35, -1.33], ["Si", 3.99, -14.69, 1.32], ["Si", 4.01, -14.68, -1.33], ["Si", 6.65, -12.03, 1.32], ["Si", 6.67, -12.01, -1.33], ["Si", -1.33, -17.33, -1.35], ["Si", -1.35, -17.33, -4.01], ["Si", 1.35, -14.67, -1.35], ["Si", 6.68, -14.69, 1.34], ["Si", -6.67, -12.0, -6.67], ["Si", 9.34, -12.02, 1.34], ["Si", -4.03, -9.31, -6.66], ["Si", -4.01, -12.02, -6.66], ["Si", -1.34, -9.35, -4.0], ["Si", 1.32, -6.67, -4.0], ["Si", -1.34, -12.01, -3.99], ["Si", 1.36, -9.33, -1.35], ["Si", 1.35, -9.34, -3.99], ["Si", 4.04, -6.67, -1.34], ["Si", 3.98, -6.69, -3.98], ["Si", -3.99, -12.02, -4.0], ["Si", -1.35, -14.68, -1.34], ["Si", 1.34, -12.01, 1.33], ["Si", 1.35, -12.02, -1.34], ["Si", 4.02, -9.32, 1.31], ["Si", 4.01, -9.35, -1.34], ["Si", -4.01, -14.69, -1.35], ["Si", -4.0, -14.68, -4.0], ["Si", -1.35, -12.03, -1.35], ["Si", 1.34, -14.68, 1.34], ["Si", 4.03, -12.03, 4.03], ["Si", 4.02, -12.03, 1.33], ["Si", 6.66, -9.34, 4.01], ["Si", 6.66, -9.34, 1.33], ["Si", -1.36, -14.7, 1.33], ["Si", -6.66, -9.32, -4.01], ["Si", -4.0, -9.34, -3.99], ["Si", -1.33, -6.74, -1.31], ["Si", -1.31, -6.69, -4.02], ["Si", 1.32, -4.0, -1.33], ["Si", -4.01, -12.0, -1.32], ["Si", -1.34, -9.37, 1.34], ["Si", -1.35, -9.34, -1.34], ["Si", 1.34, -6.67, 1.34], ["Si", 1.32, -6.68, -1.32], ["Si", -6.64, -11.99, -1.34], ["Si", -6.67, -12.01, -3.99], ["Si", -4.0, -9.35, -1.32], ["Si", 1.34, -9.34, 4.02], ["Si", 4.02, -6.69, 4.03], ["Si", 4.01, -6.67, 1.33], ["Si", -4.01, -12.02, 1.36], ["Si", -1.33, -14.69, 4.04], ["Si", 4.0, -9.34, 6.75], ["Si", 4.02, -9.33, 4.02], ["Si", -4.01, -14.67, 4.05], ["Si", -4.01, -14.68, 1.36], ["Si", -1.33, -12.02, 4.03], ["Si", -9.33, -9.32, -3.98], ["Si", -6.67, -6.68, -1.31], ["Si", -6.68, -9.37, -1.29], ["Si", 3.99, -14.68, -9.32], ["Si", -4.0, -6.67, -1.3], ["Si", 6.65, -12.0, -9.31], ["Si", -1.33, -3.96, -1.3], ["Si", -9.33, -9.35, -1.31], ["Si", -4.0, -9.35, 1.36], ["Si", 6.64, -14.65, -6.64], ["Si", -1.36, -6.67, 1.35], ["Si", 9.33, -12.0, -6.65], ["Si", 1.34, -17.34, -9.31], ["Si", 4.0, -20.02, -6.63], ["Si", 6.65, -17.29, -3.98], ["Si", -1.36, -9.33, 4.01], ["Si", 9.32, -14.67, -3.99], ["Si", 1.33, -20.01, -6.64], ["Si", -6.64, -12.01, 1.37], ["Si", 3.98, -17.32, -6.63], ["Si", 6.67, -20.03, -3.97], ["Si", 3.97, -9.32, -9.32], ["Si", 9.33, -17.34, -3.97], ["Si", 11.95, -14.69, -1.32], ["Si", 12.0, -14.67, -3.97], ["Si", 4.0, -20.01, -3.98], ["Si", -1.3, -14.7, -12.0], ["Si", 1.32, -12.0, -9.32], ["Co", 0.0, -16.02, -10.64], ["Co", 2.62, -13.37, -10.61], ["Co", 5.35, -10.61, -10.6], ["Co", 0.01, -18.67, -7.97], ["Co", 2.67, -16.01, -7.98], ["Co", 5.31, -13.34, -7.99], ["Co", 7.95, -10.63, -7.94], ["Co", 2.67, -18.67, -5.31], ["Co", 5.32, -15.99, -5.31], ["Co", 7.96, -13.3, -5.28], ["Co", 5.37, -18.64, -2.69], ["Co", 7.99, -16.0, -2.64], ["Co", 10.65, -13.34, -2.66], ["Co", -2.66, -13.41, -10.74], ["Co", -2.66, -16.01, -7.98], ["Co", 0.04, -13.38, -7.94], ["Co", 2.66, -10.67, -7.99], ["Co", 5.3, -7.99, -8.0], ["Co", 0.0, -16.01, -5.32], ["Co", 2.68, -13.34, -5.33], ["Co", 5.32, -10.66, -5.33], ["Co", -0.03, -18.65, -2.71], ["Co", 2.67, -16.01, -2.67], ["Co", 5.33, -13.33, -2.66], ["Co", 7.99, -10.67, -2.66], ["Co", 5.38, -15.98, -0.02], ["Co", 8.0, -13.35, 0.0], ["Co", -5.37, -13.38, -7.96], ["Co", -2.71, -10.63, -7.97], ["Co", -2.66, -13.35, -5.32], ["Co", 0.05, -10.71, -5.28], ["Co", 2.66, -8.0, -5.33], ["Co", -2.68, -16.01, -2.68], ["Co", 0.0, -13.35, -2.67], ["Co", 2.68, -10.68, -2.67], ["Co", 5.34, -8.01, -2.67], ["Co", 0.02, -15.97, -0.04], ["Co", 2.68, -13.35, -0.01], ["Co", 5.33, -10.68, -0.01], ["Co", 5.32, -13.39, 2.64], ["Co", 7.99, -10.68, 2.59], ["Co", -5.31, -10.7, -5.29], ["Co", -2.66, -8.0, -5.34], ["Co", -5.32, -13.33, -2.67], ["Co", -2.68, -10.68, -2.67], ["Co", 0.01, -8.02, -2.66], ["Co", 2.68, -5.38, -2.62], ["Co", -2.72, -13.38, -0.03], ["Co", 0.0, -10.68, -0.09], ["Co", 2.71, -7.97, -0.04], ["Co", -2.71, -15.98, 2.73], ["Co", -0.03, -13.39, 2.65], ["Co", 2.77, -10.67, 2.66], ["Co", 5.34, -8.0, 2.67], ["Co", 5.3, -10.62, 5.4], ["Co", -7.97, -10.64, -2.69], ["Co", -5.37, -8.05, -2.61], ["Co", -2.54, -5.37, -2.62], ["Co", -5.32, -10.67, 0.02], ["Co", -2.68, -8.03, 0.02], ["Co", -0.06, -5.37, -0.03], ["Co", -5.32, -13.35, 2.71], ["Co", -2.71, -10.66, 2.73], ["Co", -0.08, -8.0, 2.68], ["Co", 2.75, -5.33, 2.68], ["Co", -2.66, -13.37, 5.37], ["Co", -0.07, -10.61, 5.37], ["Co", 2.71, -8.04, 5.4], ["Co", -2.67, -15.99, -13.31]]}, "notes_on_the_results": {"doubts": ["In PBEsol and LDA a higher range of η moves the value by over 20%."]}, "run_times": ["relaxations with the learned potential PET-MAD, and not DFT, 4 runs (207 atoms): 39 to 48 s each on 4 vCPUs (AMD EPYC).", "PBEsol test for moments, in VASP, 4 runs (207 atoms): 1,550 to 3,128 s each on 32 vCPUs (AMD EPYC).", "PBEsol relaxation, in VASP, 4 runs (207 atoms): 724 to 2,178 s each on 32 vCPUs (AMD EPYC).", "r²SCAN single point with optical matrix elements, in VASP, 6 runs (207 atoms): 1,661 to 2,860 s each on 32 vCPUs (AMD EPYC, Intel Xeon).", "PBEsol single point with optical matrix elements, in VASP, 6 runs (207 atoms): 1,045 to 4,183 s each on 32 vCPUs (AMD EPYC, Intel Xeon).", "LDA single point with optical matrix elements, in VASP, 6 runs (207 atoms): 1,240 to 2,758 s each on 32 vCPUs (AMD EPYC, Intel Xeon)."]}